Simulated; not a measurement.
{"film": "amorphous In–Ga–Zn oxide (In:Ga:Zn = 4:1:1)", "defect": "one H in an oxygen vacancy", "method": "Plane-wave PAW DFT in VASP 6.6.1, with the potentials In_d, Ga_d_GW, Zn, O and H, at 450 eV, in a periodic amorphous cell of about 72 metal atoms, made self-consistent at the one k-point (¼, ¼, ¼). Each run begins with a rough one in PBEsol, which in a charged cell gives a BRMIX warning, as it starts from neutral atoms. Every run is a single point at a structure that r²SCAN relaxed in our DFT code, in a cell that a learned potential had quenched. A defect's structure is a minimum from a search about one site. It needn't be the lowest there, nor its charge the stable one. The cell has one defect for about 100 O, and a uniform background cancels any charge. Its O are matched to the perfect film's by the least movement, which also names any vacant site, and a distance from the defect is from the nearest of that site and its H. r²SCAN and LAK are meta-GGAs, and HSE06 is a screened hybrid. A shift is a core electron's binding energy, as XPS sees it, less its element's mean in the perfect cell. An initial-state shift has no hole, and is that of the depth of r²SCAN's 1s level, for the metals too. A shift with the hole comes from the cost in total energy of taking an electron from one atom's O 1s, In 3d, Ga 2p or Zn 2p shell and out of the cell, while the valence electrons relax, without spin, and the atoms and the other core electrons are held. That cost less the 1s level's depth is set against its mean over eight O, or two atoms of that metal, drawn at random from the perfect cell, and the difference is added to the initial-state shift. A defect's cell is aligned with the perfect one on the levels of the half of the atoms that lie furthest from the defect. The atoms described are any hydroxyl's O, the nearest metal to any H on metal and, where electrons are trapped, the nearby metal or pair of metals whose spheres gain most s electrons in r²SCAN. Beside an H, those must also match the metals that hold the electrons in our DFT code. If that leaves no O or no metal, the most changed one is added, which is that within 4 Å whose 1s level the defect moves most, up or down. In, Ga and Zn count as bonded to O within 2.65, 2.35 and 2.5 Å, and to H within 2.45, 2.2 and 2.25, and H to O within 1.3.", "film's_making": "The film is modelled by 7 cubic, periodic and stoichiometric cells of 174 atoms, with no surface and no hydrogen of their own. A learned potential cooled each from a melt, at 10 K/ps from 1,900 to 700 K, at no pressure. 1 more of this film's cells was dropped for beginning to crystallise. r²SCAN relaxed the cells to zero pressure, though a cube keeps a shear stress of about 1 GPa, and aged them: it put a vacancy (neutral, and +2) or a proton at each O, or a hydride beside each metal atom, relaxed, undid that and relaxed again, and kept any form that was over 0.04 eV lower with no O–O or metal–metal bond. A wider search can still find lower ones. A sputtered or ALD film isn't made so, and its structure may differ.", "known_errors": "An initial-state shift can have the wrong sign beside a defect: in our first 450 or so defects, r²SCAN's hole added 0.4 to 1.0 eV at a hydroxyl, and took 0.3 to 1.0 eV from a metal with trapped electrons, 0.2 ± 0.1 from a hydride's metal and 0.1 ± 0.2 from an O beside a vacancy. Beside a charged defect that was alone, with no free carriers, the shifts would be roughly 0.2 eV higher for each positive charge and lower for each negative one, which can be 100% of them, and that isn't added. The few drawn atoms leave the zero of the shifts with a hole unsure by about 0.04 eV, or 8% of a shift of 0.5 eV. In five defects' cells, a cutoff of 600 eV or four k-points moved r²SCAN's shifts by at most 0.01 eV, or 2% of their mean size. Between gases, such shifts were within about 5% of those of PySCF with all electrons, though each metal had only two or three gases. No larger cell was tried, and no second code has repeated a film.", "lab_check": "Against hydroxyls' measured O 1s shifts in eight crystalline hydroxides and oxyhydroxides, r²SCAN's were 14% (0.16 eV) off on average, mostly too small, which passes our bar of 25%. LAK's and HSE06's were 12% off. In amorphous InGaZnO₄, ZnGa₂O₄ and ZnAl₂O₄, seven separations of O 1s from a metal's line, less the same in that metal's own oxide, were 92% (0.23 eV) off in r²SCAN, which misses that bar, though the sources themselves scatter by 0.1 to 0.3 eV. The shifts of metal–metal bonds in GaSe and InSe had the right sign and were 33% too small, but are too few for a test. No shift at a vacancy or a hydride was checked.", "series": "XPS shifts: single H atoms in oxygen vacancies in amorphous In–Ga–Zn oxide (In:Ga:Zn = 4:1:1)", "cell": {"name": "cell 7, site 106", "atoms_with_no_defect": "In48 Ga12 Zn12 O102", "side_Å": 13.24, "film's_density_g/cm³": 6.37}, "charge": "+1", "hydrogen_is": "H on metal", "metals_about_the_vacant_site_in_the_perfect_film": "In3", "atoms_within_4_Å_of_the_defect_or_described_below,_by_their_numbers_in_this_cell,_xyz_in_Å": "the vacant site: -0.09 -0.31 -0.27; H 173: 0.00 0.00 0.00; In 19: 1.05 1.08 1.06; In 16: -1.82 0.43 0.70; O 113: -1.66 -1.62 1.31; O 98: 0.61 -0.46 -2.95; O 115: -0.82 2.07 1.75; O 156: 1.45 2.40 -0.50; In 18: -0.32 -2.23 -2.42; O 122: 0.51 -0.62 2.97; O 72: -3.17 -0.48 -0.64; O 133: -2.16 2.22 -0.55; O 93: 2.97 0.06 1.13; O 135: -1.42 -3.60 -1.22; In 27: -2.99 -2.56 0.08; In 43: -0.39 -2.51 2.70; O 79: 0.90 -3.58 1.37; O 100: 1.65 1.86 2.93; Ga 51: 0.34 3.63 -1.28; O 96: -1.98 -1.31 -3.55; O 136: 1.32 -3.60 -1.85; Ga 57: -1.93 3.39 0.87", "atoms": [{"line": "O 1s of atom 135", "is": "the most changed O within 4 Å", "neighbours_(and_how_many_O_each_metal_has)": "In at 2.13 Å (5 O), In at 2.16 Å (5 O), In at 2.29 Å (6 O), In at 2.49 Å (6 O)", "from_the_defect_Å": 3.67, "in_the_perfect_film": "In at 2.16 Å (6 O), In at 2.16 Å (6 O), In at 2.23 Å (6 O), In at 2.24 Å (6 O)", "moved_from_there_Å": 0.55, "initial-state_shift_in_r²SCAN_eV": 0.31, "of_which_the_change_from_the_perfect_film_eV": 0.56, "shift_with_the_hole_eV": {"r²SCAN": 0.06, "LAK": 0.08, "HSE06": 0.08}}, {"line": "In 3d of atom 19", "is": "the nearest metal to an H on metal", "neighbours": "O at 2.08, 2.12, 2.18, 2.23 and 2.62 Å; H at 1.84 Å; nearest metal In at 2.96 Å", "from_the_defect_Å": 1.84, "in_the_perfect_film": "O at 2.08, 2.09, 2.13, 2.16 and 2.22 Å; nearest metal In at 3.01 Å", "moved_from_there_Å": 0.18, "initial-state_shift_in_r²SCAN_eV": 0.15, "of_which_the_change_from_the_perfect_film_eV": 0.24, "shift_with_the_hole_eV": {"r²SCAN": 0.06, "LAK": 0.0, "HSE06": 0.05}}], "other_atoms_within_4_Å": {"columns": "the atom (and its neighbours), its distance from the defect in Å, its initial-state shift in r²SCAN, and the change in that from the perfect film, in eV", "rows": ["In 16 (5 O and 1 H, was 6 O) 2.00 -0.14 0.42", "O 113 (In3, was In3Zn) 2.58 -0.64 -0.17", "O 98 (In3) 2.78 -0.26 0.30", "O 115 (In2GaZn) 2.83 -0.21 -0.13", "O 156 (In2Ga) 2.85 0.24 -0.11", "In 18 (5 O, was 6 O) 2.89 0.29 0.47", "O 122 (In4, was In3) 3.08 -0.48 0.09", "O 72 (In4) 3.11 -0.37 0.01", "O 133 (In2Ga) 3.15 -0.47 -0.03", "O 93 (In3Ga) 3.18 0.19 -0.06", "In 27 (6 O) 3.69 -0.48 0.04", "In 43 (6 O) 3.70 -0.34 -0.01", "O 79 (In3) 3.79 -0.02 0.39", "O 100 (In3Zn) 3.84 -0.07 -0.01", "Ga 51 (4 O) 3.86 0.23 0.11", "O 96 (In4, was In3) 3.92 0.01 0.28", "O 136 (In4) 3.92 -0.27 0.52", "Ga 57 (5 O) 3.99 0.01 0.02"]}, "initial-state_shifts_in_r²SCAN_of_the_cell's_101_O": {"mean_change_from_the_perfect_film_of_the_13_within_4_Å_eV": 0.12, "greatest_eV": {"here": 1.24, "at_the_same_sites_in_the_perfect_film": 0.93}, "number_over_+0.8_eV": {"here": 2, "at_the_same_sites_in_the_perfect_film": 1}}, "rough_addition_to_the_shifts_beside_the_defect_if_it_were_alone,_with_no_background_or_free_carriers,_as_a_point_charge_in_the_film's_calculated_static_permittivity_eV": 0.18, "mean_seconds_for_one_hole_on_16_vCPUs,_with_the_last_two_starting_from_r²SCAN's_orbitals": {"the start in PBEsol": 262, "r²SCAN": 466, "LAK": 603, "HSE06": 2622}, "run_times": ["r²SCAN ground state, with core levels and field gradients, in VASP, 2 runs (174 atoms): 529 to 820 s each on 16 vCPUs (AMD EPYC, Intel Xeon).", "single points with a core hole in r²SCAN, then LAK, then HSE06, in VASP, 2 runs (174 atoms): 3,762 to 4,147 s each on 16 vCPUs (Intel Xeon).", "LAK ground state, with core levels and field gradients, in VASP (174 atoms): 1,341 s on 16 vCPUs (AMD EPYC).", "HSE06 ground state, with core levels and field gradients, in VASP (174 atoms): 4,628 s on 16 vCPUs (AMD EPYC)."]}